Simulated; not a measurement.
{"formula": "ScTa6Sn6", "space_group": "P6/mmm", "property": "optical response and colour of a metal", "method": {"name": "r²SCAN", "program": "dft", "known_error": "In our tests on 21 metals, its reflectance near 633 nm missed the measured one by 4 percentage points in the median, but by 19 to 28 in copper, TiN and AuAl₂, and in an earlier test by 38 in VN."}, "notes": ["The spectrum is that of independent particles, without local fields or spin–orbit coupling. The free electrons' damping isn't calculated, but taken as 0.1 eV. The transitions between bands are smeared by 0.1 eV, and their lifetimes, which would smooth peaks and dips, are left out.", "A reflectance is a flat surface's at normal incidence, and the colour is that of its mirror reflection in daylight. They and ε are means over polarisations. The film is free-standing and has that mean ε, and the sunlight is AM1.5G. The sphere is far smaller than the wavelength, and a value for a range is a mean over photon energy.", "The lowest plasmon is taken as the first energy at which ε₁ rises through zero with an ε₂ under 2, or under 5 if that zero is sharp. The strongest peak of energy loss can lie far higher. Over 8 eV ε₁ often grazes zero, so the plasmon can be many eV wide, and another zero could have counted. Its energy hasn't been tested against measurement."], "structure": {"cell": {"a": 5.726, "c": 9.583}, "sites": [["Sc", "1a", 0, 0, 0], ["Ta", "6i", 0.5, 0, 0.2486], ["Sn", "2c", "1/3", "2/3", 0], ["Sn", "2d", "1/3", "2/3", 0.5], ["Sn", "2e", 0, 0, 0.3171]], "relaxed_in": "r²SCAN", "starting_structure": "a guess, made by putting other elements into another crystal's structure, and relaxing or resizing it with learned potentials"}, "values": {"unscreened_plasma_energy_of_free_electrons_eV": 2.42, "polarisation_of_plasmon_and_onset": "none, as they are those of the mean ε", "lowest_plasmon_eV": 17.36, "interband_onset_eV": null, "reflectance_percent": {"450 nm": 47, "550 nm": 48, "633 nm": 53, "650 nm": 53}, "permittivity_at_633_nm": {"ε1": 1.2, "ε2": 20}, "interband_ε2": {"0.5 eV": 57, "0.75 eV": 54, "1 eV": 41, "1.25 eV": 31, "1.5 eV": 30, "2 eV": 19, "3 eV": 15, "5 eV": 14}, "colour_CIELAB": {"L*": 76, "a*": 2, "b*": 3, "C*": 3}, "sunlight_absorbed_by_an_opaque_piece_percent": 45, "daylight_through_a_10_nm_film_percent": 25, "width_of_hyperbolic_range_eV": 0.0, "absorption_of_a_small_sphere_in_water_um2_per_um3": {"400 to 700 nm": 14, "700 to 1350 nm": 4.5}, "mean_interband_ε2_from_800_to_2500_nm": 42}, "ground_state": {"method": "r²SCAN", "program": "dft", "energy_above_hull_meV_per_atom": 0, "magnetic_order": "none"}, "notes_on_the_results": {"notes": ["The mean ε₁ first rises through zero at 0.30 eV, but with an ε₂ of 84 that is too damped to count as a plasmon. The lowest zero that is sharp, or has little loss, is the plasmon at 17.36 eV.", "The mean ε₂ of the transitions between bands is already over 1 at 0.3 eV, the lowest energy that is looked at, so no onset is given. A clear window, in which it stays under 1 just above the plasmon, is looked for only where the plasmon lies under 5 eV.", "The absorption of a small sphere of it in water has no strong, clear peak between 0.5 and 5 eV, but rises to 35 μm² per μm³ by 5 eV. The sphere's plasmon needs ε₁ near −3.5 and a small ε₂.", "From 2.57 eV to 3.61 eV, ε₁ is negative for one polarisation and positive for another, and that is the widest of several such stretches. But to count as hyperbolic it has to be larger in size than ε₂ in both, and no such range is 0.05 eV wide. Within that stretch it comes nearest at 3.24 eV, where ε is 3.4 + 15i across c and −2.6 + 13i along c."]}, "run_times": {"this_property": ["r²SCAN single point with independent-particle optics (13 atoms, 320 k-points, 200 bands, k·p interpolation between the k-points): 2.1 min on 4 vCPUs (AMD EPYC)."]}}